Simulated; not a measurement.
{"formula": "K2FeP2O7", "space_group": "P-42_1m", "property": "effective masses", "method": {"name": "r²SCAN+U without spin–orbit coupling or phonons, as the bare bands' conductivity masses, averaged over each edge's carriers at 300 K", "program": "The DFT code and BoltzTraP2 26.3.1"}, "notes": ["A carrier's mass is the harmonic mean over directions.", "The distance to the next band is the least at one k-point, among the states within 0.1 eV of the edge.", "The moments are held in their order, which a real crystal may have lost at 300 K. Another order, even of nearly the same energy, can halve or double a heavy mass.", "Values are capped at 50 mₑ. A heavier mass is only rough, and the interpolation's noise can make it far too light.", "These masses can depend strongly on the U, and with the same U two codes differed by a quarter in one of our tests. Real carriers in such a crystal may hop as small polarons, which are left out.", "The remaining notes are on the crystal's structure and ground state.", "In our tests on oxides, the gap in r²SCAN with a U missed measured ones by 0.5 eV on average, and was about as often too wide as too narrow.", "r²SCAN+U can choose the wrong magnetic order, or give one to a crystal that really has none."], "caution": "Some of these results are doubtful; see the notes after them.", "values": {"electron_mass_mₑ": "over 50", "electron_masses_by_direction_mₑ": {"in the ab plane": 44, "along c": "over 50"}, "electron_density_of_states_mass_mₑ": 20, "effective_density_of_conduction_states_at_300_K_per_cm3": 2.3e+21, "conduction_bottom_at": "Γ", "distance_to_the_next_conduction_band_of_its_spin_eV": 0.22, "hole_mass_mₑ": "over 50", "hole_masses_by_direction_mₑ": {"in the ab plane": "over 50", "along c": "over 50"}, "hole_density_of_states_mass_mₑ": 29, "effective_density_of_valence_states_at_300_K_per_cm3": 3.9e+21, "valence_top_at": "Z", "distance_to_the_next_valence_band_of_its_spin_eV": 1.3}, "structure": {"cell": {"a": 8.118, "c": 5.511}, "sites": [["K", "4e", 0.1656, 0.6656, 0.4897], ["Fe", "2a", 0, 0, 0], ["P", "4e", 0.3665, 0.8665, 0.0389], ["O", "2c", 0, 0.5, 0.863], ["O", "4e", 0.3643, 0.8643, 0.7675], ["O", "8f", 0.0763, 0.2068, 0.8385]], "relaxed_in": "r²SCAN+U (U = 2.5 eV on Fe)", "starting_structure": "a measured one from the Crystallography Open Database"}, "ground_state": {"method": "r²SCAN+U", "program": "dft", "energy_above_hull_meV_per_atom": 0, "magnetic_order": "antiferromagnetic"}, "notes_on_the_results": {"notes": ["The conduction band comes within 0.02 eV of its bottom at Z too.", "Electrons, whose edge lies at Γ: 44.2 mₑ in the ab plane and 8000 along c, with a harmonic mean of 66. Their band comes within 0.02 eV of that edge at Z, where the gap counts as direct. Their density-of-states mass, with all bands and valleys, is 20.2 mₑ. At the edge's own wavevector, the next band of its spin lies 0.22 eV higher. Among the states within 0.1 eV of the edge, that vertical distance is no smaller.", "Holes, whose edge lies at Z: 3300 mₑ in the ab plane and 330 along c, with a harmonic mean of 830. Their density-of-states mass, with all bands and valleys, is 28.7 mₑ. At the edge's own wavevector, the next band of its spin lies 1.34 eV lower. Among the states within 0.1 eV of the edge, that vertical distance falls to about 1.30 eV.", "The remaining notes are on the crystal's structure and ground state.", "Learned potentials relaxed some other structures of this formula and put them higher, and DFT didn't calculate them, so one may still be lower."], "on_the_method": {"known_error": "We have no test on magnets or on bands as narrow as its electrons' and holes', whose masses depend strongly on the functional and the U, and whose real carriers often hop as small polarons."}}, "run_times": {"this_property": ["r²SCAN+U single point with band energies, 5 runs (24 atoms, 175 k-points, spin-polarised): from 36 s (bands at 28 k-points) to 2.1 min (bands at 320 k-points) on 16 vCPUs (AMD EPYC), summing to 6.2 min.", "BoltzTraP2, band interpolation and Boltzmann transport (24 atoms, 8 bands, 74 irreducible k-points): 4 s on 4 vCPUs (AMD EPYC).", "Together these used 99 vCPU-minutes."]}}